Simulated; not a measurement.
{"formula": "Ca3C3Cl2", "space_group": "Cmcm", "property": "surface energy and band edges", "of": {"face": "(1 3 0)", "termination": "Cl, with Ca at 0.14 Å beneath it as cut"}, "method": {"name": "r²SCAN on a slab, with HSE06 for the band edges that are marked so", "program": "dft", "known_error": "In our tests on ten faces, ionisation energies were on average 0.4 eV off in HSE06 and 0.8 in r²SCAN, and up to 1.1 and 1.7 too low (MgO), and seven faces' affinities 0.3 and 0.4 eV off on average, and up to 0.9 and 1.2; the surface energy is untested."}, "notes": ["The band edges are the crystal's own, and leave out the face's states in the gap.", "The cut breaks 9.8 Ca–C (2.51 to 2.77 Å) and 5.9 Ca–Cl (2.78 to 2.92 Å) bonds per nm², for the two new faces together.", "The slab is bare and stoichiometric. A learned potential (PET-OMat) chose its cut and starting positions, from which r²SCAN relaxed it, with its middle held. A reconstruction may have been missed.", "The remaining notes are on the crystal's structure and ground state.", "The gap in r²SCAN is typically 20 to 30% too narrow, by our tests."], "values": {"surface_energy_J_per_m2": 0.57, "ionisation_energy_eV": 3.51, "electron_affinity_eV": 1.97, "ionisation_energy_hse06_eV": 3.76, "electron_affinity_hse06_eV": 1.75, "gap_at_face_eV": 1.36, "filled_surface_states_above_valence_top_eV": 0.18, "tensile_surface_stress_averaged_over_directions_N_per_m": 0.8, "outer_atoms_move_out_from_slab_middle_A": {"Cl": 0.27}}, "structure": {"cell": {"a": 3.835, "b": 13.404, "c": 11.508}, "sites": [["Ca", "4c", 0, 0.1215, 0.25], ["Ca", "8f", 0, 0.3438, 0.0611], ["C", "4c", 0, 0.7428, 0.25], ["C", "8f", 0, 0.2671, 0.6353], ["Cl", "4a", 0, 0, 0], ["Cl", "4c", 0, 0.4709, 0.25]], "relaxed_in": "r²SCAN", "starting_structure": "a calculated one from the Materials Project", "slab": {"atoms": 96, "thickness_A": 17.5, "surface_cell": {"a": 8.83, "b": 11.51, "gamma": 90.0}}}, "ground_state": {"method": "r²SCAN", "program": "dft", "energy_above_hull_meV_per_atom": 0, "magnetic_order": "none"}, "run_times": {"this_property": ["The learned potential PET-OMat, first guess at the structure, which DFT may not use (16 atoms): 12 s on 4 vCPUs (AMD EPYC).", "The learned potential PET-OMat, screening and relaxations of candidate slabs, 3 runs (at most 128 atoms): from 1.7 min (1 face) to 11 min (14 faces) on 16 vCPUs (Intel Xeon), summing to 14 min.", "r²SCAN relaxation in a fixed cell, 2 runs (cell with vacuum, 6 steps): 76 s (64 atoms, 4 k-points) and 1.9 min (32 atoms, 10 k-points) on 4 vCPUs.", "r²SCAN relaxation in a fixed cell, 4 runs (cell with vacuum): from 37 s (48 atoms, 10 k-points, 6 steps) to 2.1 min (96 atoms, 4 k-points, 19 steps) on 16 vCPUs (AMD EPYC), summing to 5.5 min.", "r²SCAN single point, 7 runs (cell with vacuum): from 24 s (64 atoms, 6 k-points) to 70 s (144 atoms, 9 k-points) on 16 vCPUs, summing to 4.8 min.", "r²SCAN single point, 5 runs: from 7 s (16 atoms, 54 k-points) to 47 s (32 atoms, 12 k-points, cell with vacuum) on 4 vCPUs, summing to 2.1 min.", "r²SCAN single point with band energies, 3 runs (cell with vacuum): from 78 s (48 atoms, 12 k-points, bands at 21 k-points) to 2.9 min (144 atoms, 9 k-points, bands at 12 k-points) on 16 vCPUs (AMD EPYC), summing to 6.1 min.", "r²SCAN single point with band energies, 2 runs (16 atoms, bands at 1 k-point): 10 s (24 k-points) and 13 s (48 k-points) on 4 vCPUs (AMD EPYC).", "HSE06 single point with band energies (16 atoms, 48 k-points, bands at 1 k-point): 29 s on 16 vCPUs (AMD EPYC).", "HSE06 single point, 3 runs (cell with vacuum): from 78 s (32 atoms, 8 k-points) to 4.6 min (96 atoms, 4 k-points) on 16 vCPUs (AMD EPYC), summing to 7.8 min.", "Together these used 11 vCPU-hours.", "These runs were for 3 cuts of its faces together."]}}